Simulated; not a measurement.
{"formula": "ScMgCoPt", "space_group": "F-43m", "property": "altermagnetism and spin splitting", "method": {"name": "r²SCAN", "program": "dft", "known_error": "Its classing of a given order agreed with a second analysis for all 137 antiferromagnets in our tests, so it is as sure as the calculated order and structure."}, "notes": ["The values leave out spin–orbit coupling.", "The remaining notes are on the crystal's structure and ground state.", "r²SCAN puts the magnetic metals Cr, Fe and Co too low in energy beside many of their compounds, so one that has been made can seem unstable, most of all where that element is among its competing phases.", "r²SCAN can give a metal moments that are too large, or that the real one lacks, and can choose the wrong order."], "caution": "The crystal's structure or ground state is in some doubt; see the notes after the results.", "values": {"is_altermagnet": false, "largest_spin_moment_within_a_sphere_μB": 1.48}, "structure": {"cell": {"a": 6.331}, "sites": [["Sc", "4a", 0, 0, 0], ["Mg", "4b", 0.5, 0.5, 0.5], ["Co", "4c", 0.25, 0.25, 0.25], ["Pt", "4d", 0.75, 0.75, 0.75]], "relaxed_in": "r²SCAN", "starting_structure": "a calculated one from the Alexandria database"}, "ground_state": {"method": "r²SCAN", "program": "dft", "energy_above_hull_meV_per_atom": 73, "magnetic_order": "antiferromagnetic"}, "notes_on_the_results": {"notes": ["In the calculated order, spins are opposed in 2/3 of the Co–Co pairs at 4.48 Å and in 1/3 at 6.33 Å. The real crystal's pattern can be another.", "It isn't an altermagnet, since a translation takes one spin's atoms to the other's, which makes the two spins' bands the same at every k-point. None of the orders that were searched is one.", "The remaining notes are on the crystal's structure and ground state.", "In its magnetic order, a distortion strains the crystal by up to 1.3%, which is averaged out in the structure that is given."]}}